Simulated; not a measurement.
{"step": "H2* → 2 H*", "face": "Ti₅Si₃(0001)", "about": "Part of a network of reactions for the thermal atomic layer deposition of Ti5Si3 on itself. The slab was cut from the crystal at rev-vdW-DF2's lattice (a = 7.444, c = 5.105 Å), and is 7.7 Å thick, with its lowest 53% of atoms held and Si and Ti outermost. In rev-vdW-DF2 it had the lowest surface energy of 13 endings of 3 low-index faces that aren't polar, each in its smallest cell, at chemical potentials midway between those of the film's equilibria with its two neighbouring solids. It's a magnet in rev-vdW-DF2, with up to 0.3 μB on an atom, and the learned potentials that proposed its structures take no spin. In rev-vdW-DF2's tests of this slab with Cl, CO and an adatom, a finer k-mesh than the energies' moved an energy of adsorption by up to 0.005 eV (0.2%), and more held layers by 0.08 eV (3.8%), where the percentages are of those energies' mean size. The moments lie in the slab's held underside, and the calculated crystal has none. They vary by a few μB a cell with the method and the k-mesh, at little cost in energy. r²SCAN+rVV10 would make the clean slab a stronger magnet, and 10 meV an atom lower than without spin, but that state isn't used.", "method": "Plane-wave PAW DFT in our DFT code. rev-vdW-DF2 made the structures and vibrations, from starts that learned potentials proposed, and r²SCAN+rVV10, optB88-vdW and RPBE are single points on those structures. optB88-vdW is close kin to rev-vdW-DF2, so their agreement shows little, and RPBE has no dispersion, so it binds large fragments too weakly. A star marks what is adsorbed. Each fragment is alone in its cell on a clean face, where a film that grows is crowded and rough. Energies are electronic, with no zero-point energy unless they say so. The slab is Ti54Si36, with its lowest 48 atoms held, in a cell of 1.44 nm² by 22.5 Å, with a dipole correction. Its k-mesh is 2×2 shifted for structures and 3×3 shifted for energies, which are extrapolated from a Gaussian smearing of 0.2 eV. Each energy had a search for lower electronic states. rev-vdW-DF2's also tested for a magnet, and the other methods have spin only where it found one. Wavenumbers are with the slab held still, so by the reduced mass the stretch of a bond to one of its atoms is too low, by up to about half where that atom is much the lighter. Reactants and products are each at their lowest found, and apart, from runs that aren't among those timed here. For a metal complex that any cycle doses, a whole silane, H2, O2, O3 and N2O, that is only among the forms in which it lands from the gas. Free molecules and solids were relaxed in rev-vdW-DF2 too, in cells and meshes of their own, and each method has one cutoff for them and the slab. Atoms count as bonded within 1.22 times the sum of their covalent radii plus 0.1 Å, and hollows of different stacking aren't told apart.", "search": "The learned potential PET-MAD began 18 scans and 40 guesses with the bonds half made, and refined the lowest, which it also tried at 24 other places. Another learned potential climbed from 32 copies of the lowest tops. DFT tried 3 of the lowest paths, and a lower one may exist. Moves between sites and conformers are taken to be faster than the step. One calculator jumped between all these structures, which is the likely cause of any warning on its trajectory's energy.", "known_errors": ["Against 15 barriers of small molecules on Ru, Rh, Ir and NiAl, derived from measurements (three are those of functionals that match molecular beams, one of them RPBE), the mean absolute error was 0.41 eV (46% of the mean size) in rev-vdW-DF2, 0.50 (55%) in r²SCAN+rVV10, 0.35 (39%) in optB88-vdW and 0.16 (18%) in RPBE. On average rev-vdW-DF2 put the 7 from the gas 0.56 eV (77%) too low, the 5 splittings on the surface 0.29 eV (31%) too low and the 3 recombinations 0.28 eV (22%) too high. In rev-vdW-DF2, 29 differences between them of over 0.2 eV (0.87 on average) were 58% off, and 86% had the right sign. So rev-vdW-DF2 missed our pass mark (0.2 eV and 25%, with differences under 50% off and 85% right in sign). RPBE met it. Trends between faces are barely tested. No measured case had a halogen, a precursor or a large ligand, or was on Mo or a silicide.", "A random 162 steps were searched again on PET-MAD alone, about three times as hard and from another seed. In rev-vdW-DF2 its top was over 0.1 eV lower (about 14% of a typical barrier) in 24, and that much higher in 11. Only 10 of the lower ones were converged saddles that lead to the products, and those were at most 0.5 eV lower.", "As a test of the program alone, VASP made r²SCAN+rVV10 single points on the same structures for 1099 steps of smaller fragments without spin. Its barriers differed from our DFT code's by a mean 0.004 eV (0.6% of their mean size), and by at most 0.03."], "outcome": "The top is a saddle that was converged on DFT's forces, with a negative curvature along its mode. DFT relaxations from its two sides gave the structures before and after it. Those could stop at 0.05 eV/Å, so either may be a shelf and no true minimum. The saddle's mode hardly changes the reacting H–H distance, so it's mainly another motion, such as a turn, a slide or an approach to the slab.", "top_above_the_reactants_eV": {"rev-vdW-DF2": 0.1, "r²SCAN+rVV10": 0.1, "optB88-vdW": 0.12, "RPBE": 0.12, "range": "0.02 eV, 18% of their mean size (0.02 eV without RPBE)"}, "top_above_the_free_molecule_eV": {"rev-vdW-DF2": -0.28, "r²SCAN+rVV10": -0.32, "optB88-vdW": -0.23, "RPBE": -0.05, "range": "0.27 eV, 123% of their mean size (0.09 eV without RPBE)", "signs": "agree"}, "reaction_energy_eV": {"rev-vdW-DF2": -2.3, "r²SCAN+rVV10": -2.49, "optB88-vdW": -2.28, "RPBE": -2.16, "range": "0.33 eV, 14% of their mean size (0.21 eV without RPBE)", "signs": "agree"}, "rates": {"about": "By transition-state theory, at kT/h over the highest in free energy of the top and the two sides, with no tunnelling, diffusion or count of equivalent paths. Where two fragments meet, a constant is per site, and is to be multiplied by both coverages. The adsorbate's atoms vibrate harmonically on a rigid slab, with imaginary modes and those under 50 cm⁻¹ raised to that, which understates the entropy of what is loosely bound.", "°C": [200, 300, 400], "forward": {"rev-vdW-DF2_zero_point_change_to_the_top_eV": -0.03, "rev-vdW-DF2_prefactor_over_the_top_at_300_°C_per_s": "2.6e+12", "log10_rate_constant_per_s": {"rev-vdW-DF2": [11.6, 11.7, 11.8], "r²SCAN+rVV10": [11.6, 11.8, 11.9], "optB88-vdW": [11.4, 11.6, 11.7], "RPBE": [11.4, 11.6, 11.7], "range": [0.2, 0.2, 0.2], "range_without_RPBE": [0.2, 0.2, 0.2]}}, "backward": {"rev-vdW-DF2_zero_point_change_to_the_top_eV": -0.02, "rev-vdW-DF2_prefactor_over_the_top_at_300_°C_per_s": "2.4e+13", "log10_rate_constant_per_s": {"rev-vdW-DF2": [-12.1, -7.6, -4.4], "r²SCAN+rVV10": [-14.1, -9.2, -5.8], "optB88-vdW": [-12.1, -7.5, -4.4], "RPBE": [-10.9, -6.5, -3.5], "range": [3.2, 2.7, 2.3], "range_without_RPBE": [2.0, 1.7, 1.4]}}, "from_the_gas": {"about": "Of an ideal gas that is trapped at every collision, and then either leaves or takes this step, on 15 sites a nm².", "collisions_per_site_and_s_at_10_Pa": [57000.0, 52000.0, 48000.0], "log10_chance_per_collision": {"rev-vdW-DF2": [-0.1, -0.2, -0.3], "r²SCAN+rVV10": [0.0, -0.1, -0.2], "optB88-vdW": [-0.2, -0.4, -0.5], "RPBE": [-1.8, -1.7, -1.7], "range": [1.8, 1.6, 1.5], "range_without_RPBE": [0.2, 0.3, 0.3]}}}, "in_rev-vdW-DF2": {"apart": {"H2*": "H to 1 Ti (×2)", "H*": "H to 3 Ti"}, "along_the_path": {"before": {"eV_against_the_top_on_the_structures_mesh": -0.11, "parting_H1–H2_Å": 0.8, "bonded": "H to 1 Ti (×2)"}, "top": {"eV_against_the_top_on_the_structures_mesh": 0.0, "parting_H1–H2_Å": 0.84, "bonded": "H to 1 Ti (×2)"}, "after": {"eV_against_the_top_on_the_structures_mesh": -1.25, "parting_H1–H2_Å": 1.9, "bonded": "H to 3 Ti; H to 1 Si and 2 Ti"}}, "at_the_top": {"bonds_to_the_slab_Å": {"H1–Ti(s)": [1.95], "H2–Ti(s)": [1.95]}, "own_bonds_Å": {"H1–H2": 0.84}, "bader_charge_e": -0.2, "bader_charges_e": {"H1": -0.1, "H2": -0.1}, "work_function_eV": {"clean": 4.54, "with_it": 4.41}, "d_band_centre_of_the_bonded_atoms_when_clean_eV": 0.95, "moment_of_the_cell_μB": {"clean": 2.07, "with_it": 2.15}, "largest_move_of_a_slab_atom_Å": 0.09, "wavenumbers_cm-1": "322i 288 457 800 1375 2804", "structure_Å": "H1 0.00 0.00 1.53; H2 -0.84 0.00 1.53; Ti(s) -0.43 -0.90 -0.14"}}, "doubts": ["Some of these results are doubtful; see the notes after them."], "notes_on_the_results": {"doubts": ["H2* has no spin in r²SCAN+rVV10, which would make the slab a stronger magnet. Its energy includes rev-vdW-DF2's change with spin less the clean slab's, of -0.01 eV.", "H2* had the program's warning on its electronic state: unconfirmed state.", "H* has no spin in r²SCAN+rVV10, which would make the slab a stronger magnet. Its energy includes rev-vdW-DF2's change with spin less the clean slab's, of -0.03 eV.", "H* had the program's warning on its electronic state: changed order, unconfirmed state.", "The top has no spin in r²SCAN+rVV10, which would make the slab a stronger magnet. Its energy includes rev-vdW-DF2's change with spin less the clean slab's, of -0.03 eV.", "The top had the program's warning on its electronic state: unconfirmed state."]}, "run_times": ["a search for a fragment's poses with the learned potential PET-MAD (92 atoms): 382 s on 16 vCPUs (Intel Xeon).", "a search for a step's saddles with the learned potential PET-MAD (92 atoms): 718 s on 16 vCPUs (Intel Xeon).", "rev-vdW-DF2 search for a saddle and its ends in our DFT code, with the learned potential PET-MAD choosing the steps, 2 runs (92 atoms): 2,685 to 3,447 s each on 16 vCPUs (Intel Xeon).", "rev-vdW-DF2 relaxation of a slab in our DFT code (90 atoms): 360 s on 16 vCPUs (AMD EPYC).", "rev-vdW-DF2 single point on a slab in our DFT code, with a search for lower electronic states, 5 runs (90 to 92 atoms): 84 to 6,388 s each on 16 vCPUs (AMD EPYC, Intel Xeon).", "r²SCAN+rVV10 single point on a slab in our DFT code, with a search for lower electronic states, 2 runs (90 to 92 atoms): 187 to 222 s each on 16 vCPUs (AMD EPYC).", "optB88-vdW single point on a slab in our DFT code, with a search for lower electronic states, 2 runs (90 to 92 atoms): 1,603 to 5,189 s each on 16 vCPUs (Intel Xeon).", "RPBE single point on a slab in our DFT code, with a search for lower electronic states, 2 runs (90 to 92 atoms): 799 to 955 s each on 16 vCPUs (AMD EPYC, Intel Xeon).", "searches for saddles and their ends with a learned potential, and not DFT (92 atoms): 18 s on one shared H100.", "rev-vdW-DF2 force constants of an adsorbate by finite differences in our DFT code (92 atoms): 574 s on 16 vCPUs (AMD EPYC)."]}